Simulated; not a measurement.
{"formula": "CuGaMo2O8", "space_group": "C2/c", "property": "spin–orbit splittings at the band edges", "method": {"name": "r²SCAN with spin–orbit coupling", "program": "dft", "known_error": "In our tests on 11 semiconductors with no atom heavier than tellurium, r²SCAN's split-off energies were typically 5% under the measured ones (in Carrier and Wei, arXiv:cond-mat/0403409), while its gaps are usually too narrow, and its spin splittings have had only one test against measurement (Sakano et al., arXiv:1205.3005)."}, "notes": ["The bands, and so the gap, were made self-consistent with spin–orbit coupling, with no atom moved.", "The crystal has an inversion, which with time reversal keeps every level twofold, so no band's spins are split.", "Coordinates of k are in the reciprocal axes of the conventional cell.", "The remaining notes are on the crystal's structure and ground state.", "r²SCAN puts Cu's and Ag's filled d levels too high, so such a compound's gap is typically 0.8 to 1.5 eV too narrow, and can close."], "values": {"r²SCAN_gap_without_the_coupling_eV": 0.54, "r²SCAN_gap_with_the_coupling_eV": 0.53, "valence_top_at": "near k = (0.67, 0, −0.5)", "conduction_bottom_at": "zone-boundary point k = (0, 1, 0)", "valence_spin_splitting_meV": 0, "valence_spin_splitting_coefficient_α_eV_Å": 0, "conduction_spin_splitting_meV": 0, "conduction_spin_splitting_coefficient_α_eV_Å": 0}, "structure": {"cell": {"a": 9.187, "b": 11.347, "c": 4.879, "beta": 90.19}, "sites": [["Cu", "4e", 0, 0.1611, 0.25], ["Ga", "4e", 0, 0.6634, 0.25], ["Mo", "8f", 0.2478, 0.0927, 0.7475], ["O", "8f", 0.1186, 0.3164, 0.0832], ["O", "8f", 0.1203, 0.195, 0.6037], ["O", "8f", 0.1355, 0.4406, 0.5754], ["O", "8f", 0.142, 0.0501, 0.0567]], "relaxed_in": "r²SCAN", "starting_structure": "a guess, made by putting other elements into another crystal's structure, and relaxing or resizing it with learned potentials"}, "ground_state": {"method": "r²SCAN", "program": "dft", "energy_above_hull_meV_per_atom": 0, "magnetic_order": "none"}, "notes_on_the_results": {"notes": ["Without the coupling, neither edge is a threefold level that lies clear of the other bands, so no split-off energy is given."]}, "run_times": {"this_property": ["r²SCAN+SOC single point with band energies (24 atoms, 54 k-points, with a search for the band edges over many further k-points): 16 s on 16 vCPUs (AMD EPYC)."]}}